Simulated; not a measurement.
{"formula": "KEu(SO4)2·H2O", "space_group": "P2_1/c", "property": "band gap and magnetic moments under pressure", "method": {"name": "r²SCAN, from cells of slightly less and more volume with the shape and atoms relaxed, at 0 K", "program": "dft", "known_error": "In our tests of r²SCAN on nine mostly stiff crystals without moments, the gap's dE/d ln V was on average 1.0 eV from the measured one and its dE/dP 7 meV per GPa, though a soft crystal's error per GPa can be many times that, and those tests say nothing of a magnet's slopes."}, "notes": ["The remaining notes are on the crystal's structure and ground state.", "r²SCAN puts Eu's filled 4f levels too high, which narrows the gap of a compound of divalent Eu or closes it, and its volume can be 5% too small. It also binds trivalent Eu too weakly, by about 0.6 eV for each Eu atom beyond its usual error, in our test against measurement.", "Beside the open 4f shell of trivalent Ce, Eu or Yb, the gap in r²SCAN usually opens at the 4f levels, and was 4 to 8 times too narrow in our tests on five oxides.", "r²SCAN can choose the wrong magnetic order, or give one to a crystal that really has none."], "caution": "The crystal's structure or ground state is in some doubt; see the notes after the results.", "structure": {"cell": {"a": 10.355, "b": 8.081, "c": 10.47, "beta": 119.33}, "sites": [["K", "4e", 0.2035, 0.1617, 0.185], ["Eu", "4e", 0.253, 0.6333, 0.0431], ["H", "4e", 0.3221, 0.5159, 0.4823], ["H", "4e", 0.4371, 0.5517, 0.6415], ["S", "4e", 0.0457, 0.6515, 0.1774], ["S", "4e", 0.5002, 0.7117, 0.9073], ["O", "4e", 0.0639, 0.7812, 0.0869], ["O", "4e", 0.0835, 0.715, 0.3232], ["O", "4e", 0.1101, 0.0939, 0.3937], ["O", "4e", 0.1449, 0.5134, 0.1868], ["O", "4e", 0.3348, 0.5761, 0.5681], ["O", "4e", 0.3753, 0.6152, 0.9024], ["O", "4e", 0.4099, 0.102, 0.6324], ["O", "4e", 0.4097, 0.2119, 0.9498], ["O", "4e", 0.4365, 0.6595, 0.2914]], "relaxed_in": "r²SCAN", "starting_structure": "a calculated one from the Materials Project"}, "values": {"gap_slope_with_pressure_meV_per_GPa": 58.3, "gap_slope_with_log_volume_eV": -1.5, "least_direct_gap_slope_with_log_volume_eV": -1.5, "log_moment_slope_with_log_volume": 0.02, "hydrostatic_bulk_modulus_GPa": 25.8}, "ground_state": {"method": "r²SCAN", "program": "dft", "energy_above_hull_meV_per_atom": 0, "band_gap_eV": 0.5, "magnetic_order": "ferromagnetic", "kind_of_order_is_decided_in_this_method": false}, "notes_on_the_results": {"notes": ["With 2% less and more volume (steps of 0.02 in ln V), and the shape and atoms relaxed, in the same magnetic order, the pressure changes by +0.57 and −0.46 GPa, which is a bulk modulus of 25.8 GPa. Each 1% of volume changes a by −0.05%, b by 0.97% and c by 0.01%, and the angles too.", "The r²SCAN gap changes by +29 meV when squeezed and by −31 meV when stretched, so dE/d ln V is −1.50 eV and dE/dP is 58.3 meV per GPa.", "The gap stays direct, so the least direct gap has nearly the same slope.", "The integral of the spin density's size, which is 0.42 μB per atom, changes by −0.04% when squeezed and by +0.06% when stretched, so d ln m/d ln V is 0.02. The net moment doesn't change.", "The remaining notes are on the crystal's structure and ground state.", "Its Eu has a moment of about 6 μB, which marks it as trivalent, or nearly so. The real trivalent ion has no moment in its ground state, since its orbital moment, which is left out here, cancels its spin. r²SCAN also puts its one empty majority-spin 4f level at or just above the Fermi level, which closes any real gap or makes it far too narrow.", "The magnetic order is undecided, since the lowest states are too close to rank with confidence."]}, "run_times": {"this_property": ["r²SCAN relaxation in a fixed cell, 9 runs (60 atoms, 60 k-points, spin-polarised): from 1.7 min (1 step) to 8.2 min (9 steps) on 16 vCPUs (Intel Xeon), summing to 50 min.", "r²SCAN single point with band energies, 3 runs (60 atoms, 60 k-points, bands at 43 k-points, spin-polarised): 66 s to 2.5 min each on 16 vCPUs, summing to 5.9 min.", "Together these used 15 vCPU-hours."]}}